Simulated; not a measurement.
{"formula": "Na2LiInBr4", "space_group": "Cmcm", "property": "effective masses", "method": {"name": "r²SCAN+rVV10 without spin–orbit coupling or phonons, as the bare bands' conductivity masses, averaged over each edge's carriers at 300 K", "program": "The DFT code and BoltzTraP2 26.3.1", "known_error": "We have no test on bands as narrow as its holes', whose masses depend strongly on the functional, and whose real carriers often hop as small polarons, while in our tests the electrons' masses of 12 semiconductors were 8% off HSE06's."}, "notes": ["A carrier's mass is the harmonic mean over directions.", "The distance to the next band is the least at one k-point, among the states within 0.1 eV of the edge.", "Spin–orbit coupling on its heavy atoms can change the masses markedly.", "Spin–orbit coupling splits a degenerate valence top, and can make the holes' density-of-states mass lighter.", "Coordinates of k are in the reciprocal axes of the conventional cell.", "The remaining notes are on the crystal's structure and ground state.", "The gap of a halide in r²SCAN+rVV10 is typically 25 to 35% too narrow, by our tests."], "structure": {"cell": {"a": 4.229, "b": 14.342, "c": 14.5}, "sites": [["Na", "8f", 0, 0.3727, 0.0505], ["Li", "4c", 0, 0.8436, 0.25], ["In", "4c", 0, 0.119, 0.25], ["Br", "4a", 0, 0, 0], ["Br", "4c", 0, 0.436, 0.25], ["Br", "8f", 0, 0.2627, 0.6167]], "relaxed_in": "r²SCAN+rVV10", "starting_structure": "a calculated one from the Alexandria database"}, "values": {"electron_mass_mₑ": 1.2, "electron_masses_by_direction_mₑ": {"along a": 0.77, "along c": 1.1, "along b": 3.1}, "electron_density_of_states_mass_mₑ": 2.3, "effective_density_of_conduction_states_at_300_K_per_cm3": 8.7e+19, "conduction_bottom_at": "zone-boundary point k = (0.5, 0.5, 0)", "distance_to_the_next_conduction_band_eV": 0.0, "hole_mass_mₑ": 3.2, "hole_masses_by_direction_mₑ": {"along a": 2.1, "along b": 3.9, "along c": 4.9}, "hole_density_of_states_mass_mₑ": 7.1, "effective_density_of_valence_states_at_300_K_per_cm3": 4.7e+20, "valence_top_at": "zone-boundary point k = (0, 1, 0.5)", "distance_to_the_next_valence_band_eV": 0.0}, "ground_state": {"method": "r²SCAN+rVV10", "program": "dft", "energy_above_hull_meV_per_atom": 40, "magnetic_order": "none"}, "notes_on_the_results": {"notes": ["Two bands meet at the valence top, to within 5 meV."]}, "run_times": {"this_property": ["r²SCAN+rVV10 single point with band energies, 6 runs (16 atoms, 24 k-points): from 11 s (bands at 40 k-points) to 38 s (bands at 320 k-points) on 16 vCPUs, summing to 2.4 min.", "r²SCAN+rVV10 single point with band energies (16 atoms, 24 k-points, bands at 1 k-point): 12 s on 4 vCPUs (Intel Xeon).", "BoltzTraP2, band interpolation and Boltzmann transport (16 atoms, 5 bands, 772 irreducible k-points): 31 s on 4 vCPUs (AMD EPYC).", "Together these used 41 vCPU-minutes."]}}